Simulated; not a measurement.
{"formula": "CoPdPt3", "space_group": "C2/m", "property": "orbital make-up of the electronic states", "method": {"name": "r²SCAN, with Löwdin's projections of the states", "program": "our DFT code", "known_error": "In our tests on 61 crystals, our DFT code and VASP agreed within 0.05 eV on a centre and 1 point on a share nine times in ten, but another choice of orbitals often changes a share by 10 to 60% of itself, and typically moves a centre by 0.1 eV, or by 0.3 for an early metal's d and 0.7 for a metal's p."}, "notes": ["Our DFT code projects the states on free atoms' orbitals, made orthogonal by Löwdin's method, and our own script averages over energy, so counts and shares are approximate.", "A shell's centre is the mean energy of the middle 80% of its filled states, over all its element's atoms, and its marks are the means around their 10% and 90% points. Its count includes its share of the bonds, so a formally empty shell has one too.", "Energies are from the Fermi level, and states are counted down to −12 eV. A shell may have gaps between its marks, so its centre is a mean and needn't be a level. Weight in a distant band can pull a mark far out, and the centre too.", "Densities of states are of both spins, and are converged to about 5%, except beside narrow peaks and in dips. Those at the Fermi level are averaged over about 0.1 eV, so beside a steep edge they take in its tail.", "The rest of the states lies in shells that aren't named, such as most elements' outer s, or in no orbital, as between the atoms. Most metals' empty p shells aren't projected on, so their neighbours' counts and shares take in part of that weight.", "These states are calculated without spin–orbit coupling, which would split Pt 5d.", "The remaining notes are on the crystal's structure and ground state.", "r²SCAN puts the magnetic metals Cr, Fe and Co too low in energy beside many of their compounds, so one that has been made can seem unstable, most of all where that element is among its competing phases.", "r²SCAN can give a metal moments that are too large, or that the real one lacks, and can choose the wrong order."], "caution": "The crystal's structure or ground state is in some doubt; see the notes after the results.", "structure": {"cell": {"a": 19.565, "b": 2.738, "c": 5.508, "beta": 98.59}, "sites": [["Co", "4i", 0.0987, 0, 0.0492], ["Pd", "4i", 0.3034, 0, 0.6546], ["Pt", "4i", 0.1002, 0, 0.5569], ["Pt", "4i", 0.3014, 0, 0.144], ["Pt", "4i", 0.4982, 0, 0.758]], "relaxed_in": "r²SCAN", "starting_structure": "a calculated one from the Alexandria database"}, "values": {"filled_shells": {"Co 3d": {"electrons_per_atom": 7.5, "centre_eV": -2.71, "lower_mark_eV": -5.0, "upper_mark_eV": -0.7}, "Pd 4d": {"electrons_per_atom": 9.3, "centre_eV": -2.75, "lower_mark_eV": -5.2, "upper_mark_eV": -0.7}, "Pt 5d": {"electrons_per_atom": 9.0, "centre_eV": -3.5, "lower_mark_eV": -6.1, "upper_mark_eV": -0.8}}, "states_at_the_fermi_level_per_eV_per_atom": 0.98, "mean_states_per_eV_per_atom_in_ranges_from_the_fermi_level": {"−1.5 to 0 eV": 1.35, "−0.3 to 0 eV": 1.14, "0 to 0.3 eV": 0.78, "0 to 1.5 eV": 0.67}, "shares_at_the_fermi_level_percent": {"Pt 5d": 60, "Pd 4d": 19, "Co 3d": 13, "the rest": 7}, "states_at_the_fermi_level_per_eV_per_atom_of_its_element": {"Co 3d": 0.66, "Pd 4d": 0.95, "Pt 5d": 0.98}}, "ground_state": {"method": "r²SCAN", "program": "our DFT code", "energy_above_hull_meV_per_atom": 33, "magnetic_order": "antiferromagnetic", "kind_of_order_is_decided_in_this_method": false}, "notes_on_the_results": {"notes": ["Within 1.5 eV of the Fermi level the density of states, per eV and atom and averaged over about 0.1 eV, is highest (1.58) at −1.25 eV. Within 1.5 eV of the Fermi level it is lowest (0.46) at the upper end of that range.", "The remaining notes are on the crystal's structure and ground state.", "The magnetic order is undecided, since the lowest states are too close to rank with confidence."]}, "run_times": {"this_property": ["Our DFT code, r²SCAN single point with density of states (20 atoms, 676 k-points, 3,456-point k-mesh for the density of states, spin-polarised): 17 min on 16 vCPUs (AMD EPYC)."]}}